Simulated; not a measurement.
{"step": "CH3CH2CH* → CH3CH2C* + H*", "face": "tetragonal MoSi₂(110)", "about": "Part of a network of reactions for the thermal atomic layer deposition of MoSi2 on itself. The slab was cut from the crystal at rev-vdW-DF2's lattice (a = 3.215, c = 7.867 Å), and is 6.8 Å thick, with its lowest 50% of atoms held and Mo and Si outermost. In rev-vdW-DF2 its surface energy is 8% above that of the lowest face that was tried, (112), at chemical potentials midway between those of the film's equilibria with its two neighbouring solids. In rev-vdW-DF2's tests of this slab with Cl, CO and an adatom, a finer k-mesh than the energies' moved an energy of adsorption by up to 0.005 eV (0.2%), a wider cell (where the site was the same) by 0.007 eV (0.3%), and more held layers by 0.04 eV (2.1%), where the percentages are of those energies' mean size. The film is taken to be this form of the crystal, though it may grow in another, or be amorphous.", "method": "Plane-wave PAW DFT in our DFT code. rev-vdW-DF2 made the structures and vibrations, from starts that learned potentials proposed, and r²SCAN+rVV10, optB88-vdW and RPBE are single points on those structures. optB88-vdW is close kin to rev-vdW-DF2, so their agreement shows little, and RPBE has no dispersion, so it binds large fragments too weakly. A star marks what is adsorbed. Each fragment is alone in its cell on a clean face, where a film that grows is crowded and rough. Energies are electronic, with no zero-point energy unless they say so. The slab is Mo28Si56, with its lowest 42 atoms held, in a cell of 1.25 nm² by 25 Å, with a dipole correction. Its k-mesh is 2×2 shifted for structures and 3×3 for energies, which are extrapolated from a Gaussian smearing of 0.2 eV. Each energy had a search for lower electronic states. rev-vdW-DF2's also tested for a magnet, and the other methods have spin only where it found one. Wavenumbers are with the slab held still, so by the reduced mass the stretch of a bond to one of its atoms is too low, by up to about half where that atom is much the lighter. Reactants and products are each at their lowest found, and apart, from runs that aren't among those timed here. Atoms count as bonded within 1.22 times the sum of their covalent radii plus 0.1 Å, and hollows of different stacking aren't told apart.", "search": "The learned potential PET-MAD began 18 scans and 40 guesses with the bonds half made, and refined the lowest, which it also tried at 24 other places. Another learned potential climbed from 32 copies of the lowest tops. DFT tried 3 of the lowest paths, and a lower one may exist. Moves between sites and conformers are taken to be faster than the step. One calculator jumped between all these structures, which is the likely cause of any warning on its trajectory's energy.", "known_errors": ["Against 15 barriers of small molecules on Ru, Rh, Ir and NiAl, derived from measurements (three are those of functionals that match molecular beams, one of them RPBE), the mean absolute error was 0.41 eV (46% of the mean size) in rev-vdW-DF2, 0.50 (55%) in r²SCAN+rVV10, 0.35 (39%) in optB88-vdW and 0.16 (18%) in RPBE. On average rev-vdW-DF2 put the 7 from the gas 0.56 eV (77%) too low, the 5 splittings on the surface 0.29 eV (31%) too low and the 3 recombinations 0.28 eV (22%) too high. In rev-vdW-DF2, 29 differences between them of over 0.2 eV (0.87 on average) were 58% off, and 86% had the right sign. So rev-vdW-DF2 missed our pass mark (0.2 eV and 25%, with differences under 50% off and 85% right in sign). RPBE met it. Trends between faces are barely tested. No measured case had a halogen, a precursor or a large ligand, or was on Mo or a silicide.", "A random 162 steps were searched again on PET-MAD alone, about three times as hard and from another seed. In rev-vdW-DF2 its top was over 0.1 eV lower (about 14% of a typical barrier) in 24, and that much higher in 11. Only 10 of the lower ones were converged saddles that lead to the products, and those were at most 0.5 eV lower.", "As a test of the program alone, VASP made r²SCAN+rVV10 single points on the same structures for 1099 steps of smaller fragments without spin. Its barriers differed from our DFT code's by a mean 0.004 eV (0.6% of their mean size), and by at most 0.03."], "outcome": "The top is a saddle that was converged on DFT's forces, with a negative curvature along its mode. DFT relaxations from its two sides gave the structures before and after it. Those could stop at 0.05 eV/Å, so either may be a shelf and no true minimum.", "top_above_the_reactants_eV": {"rev-vdW-DF2": 0.19, "r²SCAN+rVV10": 0.22, "optB88-vdW": 0.19, "RPBE": 0.18, "range": "0.04 eV, 21% of their mean size (0.03 eV without RPBE)"}, "reaction_energy_eV": {"rev-vdW-DF2": -0.35, "r²SCAN+rVV10": -0.33, "optB88-vdW": -0.41, "RPBE": -0.44, "range": "0.11 eV, 29% of their mean size (0.08 eV without RPBE)", "signs": "agree"}, "rates": {"about": "By transition-state theory, at kT/h over the highest in free energy of the top and the two sides, with no tunnelling, diffusion or count of equivalent paths. Where two fragments meet, a constant is per site, and is to be multiplied by both coverages. The adsorbate's atoms vibrate harmonically on a rigid slab, with imaginary modes and those under 50 cm⁻¹ raised to that, which understates the entropy of what is loosely bound.", "°C": [200, 300, 400], "forward": {"rev-vdW-DF2_zero_point_change_to_the_top_eV": -0.11, "rev-vdW-DF2_prefactor_over_the_top_at_300_°C_per_s": "1.7e+13", "log10_rate_constant_per_s": {"rev-vdW-DF2": [12.3, 12.5, 12.7], "r²SCAN+rVV10": [11.9, 12.2, 12.4], "optB88-vdW": [12.3, 12.5, 12.7], "RPBE": [12.4, 12.6, 12.8], "range": [0.5, 0.4, 0.4], "range_without_RPBE": [0.4, 0.3, 0.3]}}, "backward": {"rev-vdW-DF2_zero_point_change_to_the_top_eV": 0.0, "rev-vdW-DF2_prefactor_over_the_top_at_300_°C_per_s": "1.2e+12", "log10_rate_constant_per_s": {"rev-vdW-DF2": [6.4, 7.4, 8.1], "r²SCAN+rVV10": [6.2, 7.2, 7.9], "optB88-vdW": [5.8, 6.9, 7.6], "RPBE": [5.5, 6.6, 7.4], "range": [0.9, 0.8, 0.7], "range_without_RPBE": [0.6, 0.5, 0.5]}}}, "in_rev-vdW-DF2": {"apart": {"CH3CH2CH*": "C to 1 Mo and 2 Si; H to 1 Mo", "CH3CH2C*": "C to 2 Mo and 2 Si", "H*": "H to 1 Mo"}, "along_the_path": {"before": {"eV_against_the_top_on_the_structures_mesh": -0.19, "parting_C1–H2_Å": 1.2, "bonded": "C to 1 Mo and 2 Si; H to 1 Mo"}, "top": {"eV_against_the_top_on_the_structures_mesh": 0.0, "parting_C1–H2_Å": 1.59, "bonded": "C to 1 Mo and 2 Si; H to 1 Mo"}, "after": {"eV_against_the_top_on_the_structures_mesh": -0.56, "parting_C1–H2_Å": 2.88, "bonded": "C to 2 Mo and 2 Si; H to 1 Mo"}}, "at_the_top": {"bonds_to_the_slab_Å": {"C1–Si(s)": [1.9, 1.91], "C1–Mo(s)": [2.38], "H2–Mo(s)": [1.78]}, "own_bonds_Å": {"C1–C3": 1.52, "C3–H4": 1.1, "C3–H5": 1.1, "C3–C6": 1.53, "C6–H7": 1.1, "C6–H8": 1.12, "C6–H9": 1.1}, "bader_charge_e": -1.54, "bader_charges_e": {"C1": -1.44, "H2": -0.17, "C3": 0.08, "H4": -0.0, "H5": 0.01, "C6": 0.01, "H7": 0.0, "H8": -0.05, "H9": 0.01}, "work_function_eV": {"clean": 4.45, "with_it": 4.18}, "d_band_centre_of_the_bonded_atoms_when_clean_eV": -0.11, "largest_move_of_a_slab_atom_Å": 0.11, "wavenumbers_cm-1": "816i 87 114 154 206 287 421 454 517 566 776 907 1023 1057 1093 1233 1281 1333 1409 1431 1438 1741 2752 2907 2939 2967 3013", "structure_Å": "C1 0.00 0.00 1.28; H2 -0.27 -1.52 1.65; C3 0.13 0.36 2.76; H4 1.08 -0.05 3.14; H5 -0.67 -0.11 3.34; C6 0.09 1.87 2.98; H7 -0.92 2.27 2.79; H8 0.81 2.40 2.31; H9 0.38 2.15 4.00; Si(s) 1.41 0.09 0.00; Si(s) -1.29 0.60 0.02; Mo(s) -0.37 -1.92 -0.08"}}, "run_times": ["a search for a fragment's poses with the learned potential PET-MAD (93 atoms): 636 s on 16 vCPUs (Intel Xeon).", "a search for a step's saddles with the learned potential PET-MAD (93 atoms): 540 s on 16 vCPUs (AMD EPYC).", "rev-vdW-DF2 search for a saddle and its ends in our DFT code, with the learned potential PET-MAD choosing the steps (93 atoms): 519 s on 16 vCPUs (AMD EPYC).", "rev-vdW-DF2 relaxation of a slab in our DFT code (84 atoms): 23 s on 16 vCPUs (AMD EPYC).", "rev-vdW-DF2 single point on a slab in our DFT code, with a search for lower electronic states, 3 runs (84 to 93 atoms): 23 to 313 s each on 16 vCPUs (AMD EPYC).", "r²SCAN+rVV10 single point on a slab in our DFT code, with a search for lower electronic states, 2 runs (84 to 93 atoms): 89 to 121 s each on 16 vCPUs (AMD EPYC).", "optB88-vdW single point on a slab in our DFT code, with a search for lower electronic states, 2 runs (84 to 93 atoms): 34 to 96 s each on 16 vCPUs (AMD EPYC, Intel Xeon).", "RPBE single point on a slab in our DFT code, with a search for lower electronic states, 2 runs (84 to 93 atoms): 27 to 37 s each on 16 vCPUs (AMD EPYC).", "searches for saddles and their ends with a learned potential, and not DFT (93 atoms): 26 s on one shared H100.", "rev-vdW-DF2 force constants of an adsorbate by finite differences in our DFT code, 2 runs (93 atoms): 326 to 563 s each on 16 vCPUs (AMD EPYC, Intel Xeon)."]}